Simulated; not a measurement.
{"formula": "(NH4)2TeBr6", "space_group": "Fm-3m", "property": "effective masses", "method": {"name": "r²SCAN+rVV10 without spin–orbit coupling or phonons, as the bare bands' conductivity masses, averaged over each edge's carriers at 300 K", "program": "The DFT code and BoltzTraP2 26.3.1", "known_error": "We have no test on crystals of molecules, whose masses depend strongly on the functional, and whose real carriers often hop as small polarons."}, "notes": ["The distance to the next band is the least at one k-point, among the states within 0.1 eV of the edge.", "Spin–orbit coupling on its heavy atoms can change the masses markedly."], "caution": "Some of these results are doubtful; see the notes after them.", "values": {"electron_mass_mₑ": 0.37, "electron_density_of_states_mass_mₑ": 0.94, "effective_density_of_conduction_states_at_300_K_per_cm3": 2.3e+19, "conduction_bottom_at": "L", "distance_to_the_next_conduction_band_eV": 1.26, "hole_mass_mₑ": 1.5, "hole_density_of_states_mass_mₑ": 7.3, "effective_density_of_valence_states_at_300_K_per_cm3": 4.9e+20, "valence_top_at": "W", "distance_to_the_next_valence_band_eV": 0.46}, "structure": {"cell": {"a": 10.635}, "sites": [["N", "8c", 0.25, 0.25, 0.25], ["H", "32f", 0.3057, 0.3057, 0.3057], ["Te", "4a", 0, 0, 0], ["Br", "24e", 0.2543, 0, 0]], "relaxed_in": "r²SCAN+rVV10", "starting_structure": "a calculated one from the Open Quantum Materials Database"}, "ground_state": {"method": "r²SCAN+rVV10", "program": "dft", "energy_above_hull_meV_per_atom": 0, "magnetic_order": "none"}, "notes_on_the_results": {"notes": ["HSE06 puts the valence top at X, so the holes' masses may differ from these.", "The remaining notes are on the crystal's structure and ground state.", "In our tests on crystals of molecules, so narrow a gap in r²SCAN+rVV10 was typically 25 to 40% narrower than HSE06's, which may itself be too narrow."]}, "run_times": {"this_property": ["r²SCAN+rVV10 single point with band energies, 2 runs (17 atoms, 3×3×3 k-mesh): 6 s (bands at 1 k-point) and 7 s (bands at 16 k-points) on 4 vCPUs (AMD EPYC).", "r²SCAN+rVV10 single point with band energies, 5 runs (17 atoms, 3×3×3 k-mesh): from 4 s (bands at 33 k-points) to 14 s (bands at 320 k-points) on 16 vCPUs (AMD EPYC), summing to 47 s.", "BoltzTraP2, band interpolation and Boltzmann transport (17 atoms, 2 bands, 296 irreducible k-points): 8 s on 4 vCPUs (AMD EPYC).", "Together these used 14 vCPU-minutes."]}}